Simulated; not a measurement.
{"formula": "In2BiP", "space_group": "I-42d", "property": "phonon-limited electrical resistivity", "method": {"name": "An attempt at harmonic phonons and their coupling to the electrons by linear response in PBEsol, with spin–orbit coupling", "program": "dft", "known_error": "In our tests on 16 heavy metals it gave 0.6 to 1.3 times the measured resistivities, and typically 0.85 times."}, "notes": ["It's in PBEsol since we don't run r²SCAN's linear response with spin–orbit coupling."], "caution": "Some of these results are doubtful; see the notes after them.", "values": {"resistivity_300K_microohm_cm": null}, "structure": {"cell": {"a": 6.316, "c": 12.427}, "sites": [["In", "8d", 0.2927, 0.25, 0.125], ["Bi", "4a", 0, 0, 0], ["P", "4b", 0, 0, 0.5]], "relaxed_in": "r²SCAN+rVV10", "starting_structure": "a calculated one from the Alexandria database"}, "ground_state": {"method": "r²SCAN+rVV10", "program": "dft", "energy_above_hull_meV_per_atom": 37, "magnetic_order": "none"}, "notes_on_the_results": {"notes": ["No value is given. On its mesh of k-points, and without spin–orbit coupling, PBEsol gives it a gap of about 0.2 eV, so the linear response wasn't started. The crystal may be a semiconductor, or a semimetal whose small pockets that mesh misses.", "The run wasn't on the structure given, but on the one to which it relaxes again in PBEsol without dispersion forces or spin–orbit coupling.", "The remaining notes are on the crystal's structure and ground state.", "The ground state's bands, in r²SCAN+rVV10, touch or overlap only slightly, and that functional can close a real gap."]}, "run_times": {"this_property": ["PBEsol single point, 2 runs (8 atoms): 4 s (36 k-points) and 9 s (147 k-points) on 4 vCPUs.", "PBEsol relaxation (8 atoms, 75 k-points, 4 steps): 7 s on 4 vCPUs (AMD EPYC).", "Together these used 80 vCPU-seconds."]}}